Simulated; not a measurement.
{"formula": "MgScGaO4", "space_group": "Imma", "property": "point defect", "of": {"defect": "Sc vacancy"}, "method": {"name": "HSE06 supercell at one k-point, with the atoms held where r²SCAN left them after a search in PBEsol, and corrected for its size", "program": "VASP 6.6.1, with our DFT code for the band gap and the permittivities, and pydefect 0.10.1 for the correction", "known_error": "This sort of defect wasn't checked systematically, but donors' levels deeper than 0.1 eV were 0.3 eV from measured ones on average, and anion vacancies' 0.5 eV; it binds localised holes less deeply than our study in r²SCAN, by up to 2 eV in the widest gaps."}, "notes": ["Charges from +3 to −3 were calculated, in a supercell of 84 atoms whose images lie 10.3 Å apart. There, at one mean-value k-point, away from Γ, VASP relaxed 56 defect structures with PBEsol, and then, with r²SCAN, the best at each charge that the defect held. A relaxation stops, often at its first step in the second functional, once it is predicted to gain under 4 meV more in the first or 8 meV in the second, and that gain is counted. One that runs out of steps may have up to 50 meV left. The size correction (after Kumagai and Oba) uses a static permittivity of 11.2 to 12.2 by axis.", "At a charge of −1 or above, the vacancy's holes can bond the anions around it in many ways. So further starting structures brought those anions together, or moved one towards the empty site. The most promising new structures, if any, were also relaxed in r²SCAN, and count where it finds them clearly lower. A still lower one isn't ruled out.", "Only the nearest neighbours are listed, so longer bonds may be left out.", "The remaining notes are on the crystal's structure and ground state.", "The gap in r²SCAN is typically 20 to 30% too narrow, by our tests."], "caution": "Some of these results are doubtful; see the notes after them.", "structure": {"cell": {"a": 5.943, "b": 6.068, "c": 8.454}, "sites": [["Mg", "4c", 0.25, 0.25, 0.25], ["Sc", "4a", 0, 0, 0], ["Ga", "4e", 0, 0.25, 0.6293], ["O", "8h", 0, 0.007, 0.2468], ["O", "8i", 0.2435, 0.25, 0.0031]], "relaxed_in": "r²SCAN", "starting_structure": "a calculated one from the Alexandria database"}, "values": {"host_band_gap_eV": 4.78, "stable_charges": null, "transition_levels": [{"charges": "+2/+1", "above_valence_band_eV": null, "below_conduction_band_eV": null}, {"charges": "+1/-2", "above_valence_band_eV": null, "below_conduction_band_eV": null}, {"charges": "-2/-3", "above_valence_band_eV": 2.28, "below_conduction_band_eV": 2.5}]}, "ground_state": {"method": "r²SCAN", "program": "our DFT code", "energy_above_hull_meV_per_atom": 36, "magnetic_order": "none"}, "notes_on_the_results": {"notes": ["VASP then ran HSE06 on four of the defect's structures and on the perfect cell, with the atoms held. Those are the states that were stable in r²SCAN or might become so, and the hybrid hasn't tested any other charge. The valence-band top is the perfect cell's highest level, moved by r²SCAN's step from its k-point to the true top, and the gap of 4.8 eV is HSE06's by our DFT code.", "As the Fermi level rises through the gap, the defect's charge seems to go from +2 to +1, then −2, then −3. (+2/+1) isn't settled, and came out 0.91 eV above the valence-band top and 3.87 eV below the conduction-band bottom. (+1/−2) isn't settled: at a charge of 0, a further hole may well be held like the one before it, but this method can't show by how much. The charge of +1 may not be stable at all, since the state at a charge of −1 may lie lower. (−2/−3) lies 2.28 eV above the valence-band top and 2.50 eV below the conduction-band bottom.", "Counting from the valence-band top, the study from r²SCAN's energies, in the same gap, has (+2/+1) at 0.95 eV; (+1/−2) unsettled at 1.05 eV; (−2/−3) at 2.88 eV. That study's energy at a charge of −2 isn't plain r²SCAN's, whose self-interaction tends to spread a carrier. The trapped hole's energy is taken from its orbital, as calculated in the same structure without that carrier. Not all of that study's levels are settled.", "At a charge of −3, its 6 nearest O (at first 2.09 Å away) move about 0.15 Å outwards. At a charge of −2, with one unpaired electron and 83% of the atoms' spin on one O, its 6 nearest O (at first 2.09 Å away) move about 0.15 Å outwards. At a charge of +1, one O atom nearby moves 1.9 Å, into the empty site, and then has 2 O at 1.44 to 1.55 Å. At a charge of +2, with one unpaired electron and 81% of the atoms' spin on one O, one O atom nearby moves 2.2 Å, into the empty site, and then has 2 O at 1.49 Å.", "At a charge of +1, HSE06 leaves a force of 1.5 eV/Å, net of any in the perfect cell, on an atom, so that state might gain up to some tenths of an eV by relaxing. With self-interaction taken out, the study in r²SCAN traps a hole 2.88 eV from the valence-band top, at a charge of −2. Methods can differ by half an eV or more on such a carrier, even on one structure.", "These further numbers aren't settled. By HSE06's own states, at +2, +1, −2 and −3, (+1/−2) lies 1.38 eV above the valence-band top.", "The study in r²SCAN has these doubts, which the hybrid hasn't tested. With the Fermi level at the conduction-band bottom, Mg on Sc's site and a distant vacancy of Mg together cost 1.6 eV less, so there this vacancy may turn into such a pair. With the Fermi level at the valence-band top, Ga on Sc's site and a distant vacancy of Ga together cost 1.9 eV less, so there this vacancy may turn into such a pair.", "HSE06 often makes so wide a gap too narrow, by a few tenths of an eV or, in the widest, by over 2 eV, so levels may lie further from one edge or both than is given, and one just inside the true gap may be missed."]}, "run_times": {"this_property": ["Our DFT code, r²SCAN single point (14 atoms, 4×4×4 k-mesh): 8 s on 4 vCPUs (Intel Xeon).", "Our DFT code, HSE06 single point with band energies (14 atoms, 45 k-points, bands at 2 k-points): 18 s on 16 vCPUs (AMD EPYC).", "Our DFT code, r²SCAN single point with band energies (14 atoms, 5×5×5 k-mesh, bands at 4 k-points): 10 s on 4 vCPUs (Intel Xeon).", "Our DFT code, r²SCAN DFPT Γ-point phonons, permittivity and Born charges with their ground state (14 atoms, 4×4×4 k-mesh, further k-points of its own for the field's response): 21 s on 16 vCPUs (AMD EPYC).", "pydefect, finite-size charge corrections, 70 runs: 1 to 5 s each on 4 vCPUs, summing to 2.7 min.", "Its runs, timed or not, include those on the perfect crystal, and the semilocal search for the defect's structures."]}}